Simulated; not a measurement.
{"formula": "MoPt2Ag", "space_group": "P4/mmm", "property": "orbital make-up of the electronic states", "method": {"name": "r²SCAN, with Löwdin's projections of the states", "program": "our DFT code", "known_error": "In our tests on 61 crystals, our DFT code and VASP agreed within 0.05 eV on a centre and 1 point on a share nine times in ten, but another choice of orbitals often changes a share by 10 to 60% of itself, and typically moves a centre by 0.1 eV, or by 0.3 for an early metal's d and 0.7 for a metal's p."}, "notes": ["Our DFT code projects the states on free atoms' orbitals, made orthogonal by Löwdin's method, and our own script averages over energy, so counts and shares are approximate.", "A shell's centre is the mean energy of the middle 80% of its filled states, over all its element's atoms, and its marks are the means around their 10% and 90% points. Its count includes its share of the bonds, so a formally empty shell has one too.", "Energies are from the Fermi level, and states are counted down to −12 eV, or −17 for Mo 4d. A shell may have gaps between its marks, so its centre is a mean and needn't be a level. Weight in a distant band can pull a mark far out, and the centre too.", "Densities of states are of both spins, and are converged to about 5%, except beside narrow peaks and in dips. Those at the Fermi level are averaged over about 0.1 eV, so beside a steep edge they take in its tail.", "The rest of the states lies in shells that aren't named, such as most elements' outer s, or in no orbital, as between the atoms. Most metals' empty p shells aren't projected on, so their neighbours' counts and shares take in part of that weight.", "These states are calculated without spin–orbit coupling, which would split Pt 5d."], "values": {"filled_shells": {"Mo 4d": {"electrons_per_atom": 5.1, "centre_eV": -3.13, "lower_mark_eV": -6.1, "upper_mark_eV": -0.5}, "Pt 5d": {"electrons_per_atom": 8.9, "centre_eV": -3.7, "lower_mark_eV": -5.9, "upper_mark_eV": -1.4}, "Ag 4d": {"electrons_per_atom": 9.8, "centre_eV": -4.41, "lower_mark_eV": -6.0, "upper_mark_eV": -2.6}}, "states_at_the_fermi_level_per_eV_per_atom": 0.56, "mean_states_per_eV_per_atom_in_ranges_from_the_fermi_level": {"−1.5 to 0 eV": 0.71, "−0.3 to 0 eV": 0.64, "0 to 0.3 eV": 0.46, "0 to 1.5 eV": 0.56}, "shares_at_the_fermi_level_percent": {"Mo 4d": 44, "Pt 5d": 39, "Ag 4d": 3, "the rest": 14}, "states_at_the_fermi_level_per_eV_per_atom_of_its_element": {"Mo 4d": 0.98, "Pt 5d": 0.43, "Ag 4d": 0.076}}, "structure": {"cell": {"a": 2.799, "c": 8.002}, "sites": [["Mo", "1a", 0, 0, 0], ["Pt", "2h", 0.5, 0.5, 0.233], ["Ag", "1b", 0, 0, 0.5]], "relaxed_in": "r²SCAN", "starting_structure": "a calculated one from the Alexandria database"}, "ground_state": {"method": "r²SCAN", "program": "our DFT code", "energy_above_hull_meV_per_atom": 48, "magnetic_order": "none"}, "notes_on_the_results": {"notes": ["Within 1.5 eV of the Fermi level the density of states, per eV and atom and averaged over about 0.1 eV, is highest (0.98) at the lower end of that range. Within 1.5 eV of the Fermi level it is lowest (0.43) at +0.30 eV."]}, "run_times": {"this_property": ["Our DFT code, r²SCAN single point with density of states (4 atoms, 845 k-points, 4,232-point k-mesh for the density of states): 24 s on 4 vCPUs (Intel Xeon)."]}}